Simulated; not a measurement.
{"formula": "SrMg14VO16", "space_group": "Pmmm", "property": "effective masses", "method": {"name": "r²SCAN+U without spin–orbit coupling or phonons, as the bare bands' conductivity masses, averaged over each edge's carriers at 300 K", "program": "The DFT code and BoltzTraP2 26.3.1"}, "notes": ["A carrier's mass is the harmonic mean over directions.", "The distance to the next band is the least at one k-point, among the states within 0.1 eV of the edge.", "The moments are held in their order, which a real crystal may have lost at 300 K. Another order, even of nearly the same energy, can halve or double a heavy mass.", "Values are capped at 50 mₑ. A heavier mass is only rough, and the interpolation's noise can make it far too light.", "The calculated cell is nearly 32 copies of a smaller one. That folds the bands, so the next band can be the same one, brought from another wavevector.", "These masses can depend strongly on the U, and with the same U two codes differed by a quarter in one of our tests. Real carriers in such a crystal may hop as small polarons, which are left out.", "The remaining notes are on the crystal's structure and ground state.", "In our tests on oxides, the gap in r²SCAN with a U missed measured ones by 0.5 eV on average, and was about as often too wide as too narrow.", "r²SCAN+U can choose the wrong magnetic order, or give one to a crystal that really has none."], "caution": "Some of these results are doubtful; see the notes after them.", "structure": {"cell": {"a": 4.341, "b": 8.545, "c": 8.62}, "sites": [["Sr", "1a", 0, 0, 0], ["Mg", "1e", 0, 0.5, 0], ["Mg", "1g", 0, 0.5, 0.5], ["Mg", "2o", 0.5, 0.2595, 0], ["Mg", "2p", 0.5, 0.2517, 0.5], ["Mg", "2s", 0.5, 0, 0.2583], ["Mg", "2t", 0.5, 0.5, 0.2514], ["Mg", "4u", 0, 0.2556, 0.255], ["V", "1c", 0, 0, 0.5], ["O", "1b", 0.5, 0, 0], ["O", "1d", 0.5, 0, 0.5], ["O", "1f", 0.5, 0.5, 0], ["O", "1h", 0.5, 0.5, 0.5], ["O", "2m", 0, 0.2725, 0], ["O", "2n", 0, 0.2569, 0.5], ["O", "2q", 0, 0, 0.2655], ["O", "2r", 0, 0.5, 0.2548], ["O", "4v", 0.5, 0.25, 0.2507]], "relaxed_in": "r²SCAN+U (U = 1 eV on V)", "starting_structure": "a calculated one from the Materials Project"}, "values": {"electron_mass_mₑ": 0.36, "electron_masses_by_direction_mₑ": {"along a": 0.36, "along b": 0.36, "along c": 0.37}, "electron_density_of_states_mass_mₑ": 0.36, "effective_density_of_conduction_states_at_300_K_per_cm3": 5.4e+18, "distance_to_the_next_conduction_band_of_its_spin_eV": 1.82, "hole_mass_mₑ": 41, "hole_masses_by_direction_mₑ": {"along c": 18, "along a": "over 50", "along b": "over 50"}, "hole_density_of_states_mass_mₑ": 19, "effective_density_of_valence_states_at_300_K_per_cm3": 2e+21, "distance_to_the_next_valence_band_of_its_spin_eV": 0.0}, "ground_state": {"method": "r²SCAN+U", "program": "dft", "energy_above_hull_meV_per_atom": 112, "magnetic_order": "antiferromagnetic"}, "notes_on_the_results": {"notes": ["Holes: 17.9 mₑ along c, 63 along a and 500 along b, with a harmonic mean of 40.7. Their density-of-states mass, with all bands and valleys, is 18.7 mₑ. At the edge's own wavevector, the next band of its spin lies 0.05 eV lower. Among the states within 0.1 eV of the edge, that vertical distance falls to zero.", "The remaining notes are on the crystal's structure and ground state.", "The lowest calculated mixture of competing phases rests on the fitted energy of V, with which that metal's compounds are usually off by 0.1 eV for each of its atoms, and seldom by over 0.3. Alloys and other metal-rich compounds of V are left out in r²SCAN+U, and one of them might lower the mixture."], "on_the_method": {"known_error": "We have no test on magnets or on bands as narrow as its holes', whose masses depend strongly on the functional and the U, and whose real carriers often hop as small polarons."}}, "run_times": {"this_property": ["r²SCAN+U single point with band energies, 7 runs (64 atoms, 81 k-points, spin-polarised): from 34 s (bands at 1 k-point) to 8.2 min (bands at 320 k-points) on 16 vCPUs (AMD EPYC), summing to 22 min.", "BoltzTraP2, band interpolation and Boltzmann transport (64 atoms, 8 bands, 186 irreducible k-points): 7 s on 4 vCPUs (AMD EPYC).", "Together these used 6.0 vCPU-hours."]}}